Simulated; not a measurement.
{"formula": "Cd3In2Se3S3", "space_group": "R3", "property": "band gap", "method": {"name": "HSE06, without phonons or spin–orbit coupling, but for the values that name the coupling", "program": "dft", "known_error": "In our tests on 150 semiconductors to which it gave 1 to 4 eV, HSE06 missed the measured gap by 0.3 eV on average, and was up to about 1 eV too narrow in ionic ones."}, "notes": ["The change that spin–orbit coupling makes to the gap is from HSE06 made self-consistent with it.", "In our tests on 16 gaps under 4 eV, HSE06 with the coupling was 0.2 eV narrower than measured on average, and it can be 1 eV narrower in an ionic crystal."], "structure": {"cell": {"a": 7.259, "c": 20.06}, "sites": [["Cd", "9b", 0.002, 0.3016, 0], ["In", "3a", 0, 0, 0.1652], ["In", "3a", 0, 0, 0.4975], ["Se", "3a", 0, 0, 0.2938], ["Se", "3a", 0, 0, 0.6274], ["Se", "3a", 0, 0, 0.9331], ["S", "9b", 0.0015, 0.3486, 0.7929]], "relaxed_in": "r²SCAN+rVV10", "starting_structure": "a calculated one, made by putting other elements into a structure from the Materials Project or the Crystallography Open Database and relaxing it with the learned potential PET-OMat"}, "values": {"band_gap_eV": 1.86, "gap_type": "direct", "valence_top_at": "Γ", "conduction_bottom_at": "Γ", "least_direct_gap_eV": 1.86, "band_gap_with_spin_orbit_eV": 1.73, "least_direct_gap_with_spin_orbit_eV": 1.73}, "ground_state": {"method": "r²SCAN+rVV10", "program": "dft", "energy_above_hull_meV_per_atom": 62, "band_gap_eV": 1.34, "magnetic_order": "none"}, "run_times": {"this_property": ["HSE06 single point (11 atoms, 4×4×4 k-mesh): 31 s on 16 vCPUs (Intel Xeon).", "r²SCAN+SOC single point with band energies (11 atoms, 25 k-points, with a search for the band edges over many further k-points): 17 s on 16 vCPUs (Intel Xeon).", "HSE06 single point with band energies (11 atoms, 3×3×3 k-mesh, bands at 3 k-points): 29 s on 16 vCPUs (Intel Xeon).", "HSE06+SOC single point (11 atoms, 3×3×3 k-mesh): 1.7 min on 16 vCPUs (Intel Xeon).", "r²SCAN single point, 2 runs (11 atoms): 12 s (50 k-points) and 32 s (5×5×5 k-mesh) on 4 vCPUs (Intel Xeon).", "r²SCAN single point with band energies, 2 runs (11 atoms, 50 k-points): 19 s (bands at 3 k-points) and 43 s (bands at 36 k-points) on 4 vCPUs (Intel Xeon).", "Together these used 54 vCPU-minutes."]}}